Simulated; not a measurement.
{"film": "amorphous In–Zn oxide (In:Zn = 5:1)", "defect": "one added H", "method": "Plane-wave PAW DFT in VASP 6.6.1, with the potentials In_d, Ga_d_GW, Zn, O and H, at 450 eV, in a periodic amorphous cell of about 72 metal atoms, made self-consistent at the one k-point (¼, ¼, ¼). Each run begins with a rough one in PBEsol, which in a charged cell gives a BRMIX warning, as it starts from neutral atoms. Every run is a single point at a structure that r²SCAN relaxed in our DFT code, in a cell that a learned potential had quenched. A defect's structure is a minimum from a search about one site. It needn't be the lowest there, nor its charge the stable one. The cell has one defect for about 100 O, and a uniform background cancels any charge. Its O are matched to the perfect film's by the least movement, which also names any vacant site, and a distance from the defect is from the nearest of that site and its H. r²SCAN and LAK are meta-GGAs, and HSE06 is a screened hybrid. A shift is a core electron's binding energy, as XPS sees it, less its element's mean in the perfect cell. An initial-state shift has no hole, and is that of the depth of r²SCAN's 1s level, for the metals too. A shift with the hole comes from the cost in total energy of taking an electron from one atom's O 1s, In 3d, Ga 2p or Zn 2p shell and out of the cell, while the valence electrons relax, without spin, and the atoms and the other core electrons are held. That cost less the 1s level's depth is set against its mean over eight O, or two atoms of that metal, drawn at random from the perfect cell, and the difference is added to the initial-state shift. A defect's cell is aligned with the perfect one on the levels of the half of the atoms that lie furthest from the defect. The atoms described are any hydroxyl's O, the nearest metal to any H on metal and, where electrons are trapped, the nearby metal or pair of metals whose spheres gain most s electrons in r²SCAN. Beside an H, those must also match the metals that hold the electrons in our DFT code. If that leaves no O or no metal, the most changed one is added, which is that within 4 Å whose 1s level the defect moves most, up or down. In, Ga and Zn count as bonded to O within 2.65, 2.35 and 2.5 Å, and to H within 2.45, 2.2 and 2.25, and H to O within 1.3.", "film's_making": "The film is modelled by 7 cubic, periodic and stoichiometric cells of 174 atoms, with no surface and no hydrogen of their own. A learned potential cooled each from a melt, at 30 K/ps from 1,900 to 700 K, at no pressure. Most compositions were cooled more slowly, but those like this one then tend to crystallise. 1 more of this film's cells was dropped for beginning to crystallise. r²SCAN relaxed the cells to zero pressure, though a cube keeps a shear stress of about 1 GPa, and aged them: it put a vacancy (neutral, and +2) or a proton at each O, or a hydride beside each metal atom, relaxed, undid that and relaxed again, and kept any form that was over 0.04 eV lower with no O–O or metal–metal bond. A wider search can still find lower ones. A sputtered or ALD film isn't made so, and its structure may differ.", "known_errors": "An initial-state shift can have the wrong sign beside a defect: in our first 450 or so defects, r²SCAN's hole added 0.4 to 1.0 eV at a hydroxyl, and took 0.3 to 1.0 eV from a metal with trapped electrons, 0.2 ± 0.1 from a hydride's metal and 0.1 ± 0.2 from an O beside a vacancy. Beside a charged defect that was alone, with no free carriers, the shifts would be roughly 0.2 eV higher for each positive charge and lower for each negative one, which can be 100% of them, and that isn't added. The few drawn atoms leave the zero of the shifts with a hole unsure by about 0.04 eV, or 8% of a shift of 0.5 eV. In five defects' cells, a cutoff of 600 eV or four k-points moved r²SCAN's shifts by at most 0.01 eV, or 2% of their mean size. Between gases, such shifts were within about 5% of those of PySCF with all electrons, though each metal had only two or three gases. No larger cell was tried, and no second code has repeated a film.", "lab_check": "Against hydroxyls' measured O 1s shifts in eight crystalline hydroxides and oxyhydroxides, r²SCAN's were 14% (0.16 eV) off on average, mostly too small, which passes our bar of 25%. LAK's and HSE06's were 12% off. In amorphous InGaZnO₄, ZnGa₂O₄ and ZnAl₂O₄, seven separations of O 1s from a metal's line, less the same in that metal's own oxide, were 92% (0.23 eV) off in r²SCAN, which misses that bar, though the sources themselves scatter by 0.1 to 0.3 eV. The shifts of metal–metal bonds in GaSe and InSe had the right sign and were 33% too small, but are too few for a test. No shift at a vacancy or a hydride was checked.", "series": "XPS shifts: added H atoms in amorphous In–Zn oxide (In:Zn = 5:1)", "cell": {"name": "cell 7, site 89", "atoms_with_no_defect": "In60 Zn12 O102", "side_Å": 13.26, "film's_density_g/cm³": 6.63}, "charge": "−1", "hydrogen_is": "H on metal", "atoms_within_4_Å_of_the_defect_or_described_below,_by_their_numbers_in_this_cell,_xyz_in_Å": "H 174: 0.00 0.00 0.00; In 18: -1.10 -0.28 -1.53; In 4: 1.50 1.07 0.61; O 128: -2.23 1.30 -0.66; O 144: 0.69 -1.09 -2.49; O 149: 2.19 1.20 -1.37; O 89: 0.59 1.39 2.45; O 145: 2.43 -0.74 1.39; O 87: -2.51 -1.55 -0.42; O 154: -2.35 -0.57 2.06; In 55: 1.61 -2.58 0.94; O 83: -0.04 -3.17 -0.26; In 8: -1.60 -2.58 1.15; O 121: 0.08 -2.31 2.43; In 17: -1.55 3.09 0.45; O 111: 0.54 3.43 0.54; Zn 63: -3.52 0.02 0.44; O 103: -0.67 1.26 -3.28; In 30: -1.40 1.08 3.13; Zn 70: 1.14 1.90 -2.84; Zn 66: 1.06 -2.94 -2.01; In 53: 2.93 -0.64 -2.23; O 139: 2.71 -2.48 -1.02; O 104: 3.51 1.70 0.81", "about_this_form": ["This form came from a search for H on metal, which usually isn't the lowest at this charge: in r²SCAN a hydroxyl beside a metal–metal bond is often lower.", "The film doesn't go back once this defect is undone, so its changes include a lasting rearrangement."], "atoms": [{"line": "O 1s of atom 128", "is": "the most changed O within 4 Å", "neighbours_(and_how_many_O_each_metal_has)": "Zn at 2.12 Å (5 O), In at 2.13 Å (5 O), In at 2.14 Å (5 O), In at 2.21 Å (5 O)", "from_the_defect_Å": 2.67, "in_the_perfect_film": "In at 2.10 Å (5 O), In at 2.13 Å (6 O), Zn at 2.14 Å (5 O), In at 2.18 Å (5 O)", "moved_from_there_Å": 0.48, "initial-state_shift_in_r²SCAN_eV": 0.02, "of_which_the_change_from_the_perfect_film_eV": 0.46, "shift_with_the_hole_eV": {"r²SCAN": -0.05, "LAK": -0.05, "HSE06": -0.04}}, {"line": "In 3d of atom 18", "is": "the nearest metal to an H on metal", "neighbours": "O at 2.13, 2.17, 2.19, 2.20 and 2.37 Å; H at 1.91 Å; nearest metal Zn at 2.75 Å", "from_the_defect_Å": 1.91, "in_the_perfect_film": "O at 2.11, 2.13, 2.15, 2.25, 2.29 and 2.38 Å; nearest metal Zn at 2.91 Å", "moved_from_there_Å": 0.55, "initial-state_shift_in_r²SCAN_eV": 0.25, "of_which_the_change_from_the_perfect_film_eV": 0.24, "shift_with_the_hole_eV": {"r²SCAN": 0.06, "LAK": 0.05, "HSE06": 0.04}}], "other_atoms_within_4_Å": {"columns": "the atom (and its neighbours), its distance from the defect in Å, its initial-state shift in r²SCAN, and the change in that from the perfect film, in eV", "rows": ["In 4 (5 O and 1 H, was 6 O) 1.94 -0.14 0.03", "O 144 (In2Zn2) 2.80 -0.09 0.03", "O 149 (In2Zn2) 2.85 -0.19 0.11", "O 89 (In3, was In4) 2.87 -0.15 -0.33", "O 145 (In3) 2.90 -0.17 0.19", "O 87 (In3Zn) 2.99 0.15 0.20", "O 154 (In3Zn) 3.17 -0.14 -0.02", "In 55 (5 O) 3.18 -0.19 -0.01", "O 83 (In3Zn, was In4) 3.18 -0.23 -0.25", "In 8 (6 O) 3.24 0.22 0.01", "O 121 (In4) 3.35 0.13 -0.22", "In 17 (5 O) 3.49 0.23 -0.05", "O 111 (In4) 3.51 0.45 -0.07", "Zn 63 (5 O) 3.54 -0.56 0.02", "O 103 (In2Zn2, was InZn2) 3.58 0.07 0.31", "In 30 (6 O) 3.59 -0.33 -0.18", "Zn 70 (4 O) 3.61 0.05 -0.02", "Zn 66 (4 O) 3.72 0.07 -0.11", "In 53 (6 O) 3.73 -0.16 -0.03", "O 139 (In3Zn) 3.82 0.01 0.17", "O 104 (In3Zn) 3.99 -0.24 -0.10"]}, "initial-state_shifts_in_r²SCAN_of_the_cell's_102_O": {"mean_change_from_the_perfect_film_of_the_13_within_4_Å_eV": 0.04, "greatest_eV": {"here": 0.92, "at_the_same_sites_in_the_perfect_film": 0.73}, "number_over_+0.8_eV": {"here": 1, "at_the_same_sites_in_the_perfect_film": 0}}, "rough_addition_to_the_shifts_beside_the_defect_if_it_were_alone,_with_no_background_or_free_carriers,_as_a_point_charge_in_the_film's_calculated_static_permittivity_eV": -0.16, "mean_seconds_for_one_hole_on_16_vCPUs,_with_the_last_two_starting_from_r²SCAN's_orbitals": {"the start in PBEsol": 222, "r²SCAN": 325, "LAK": 455, "HSE06": 2135}, "run_times": ["r²SCAN ground state, with core levels and field gradients, in VASP, 2 runs (174 to 175 atoms): 468 to 683 s each on 16 vCPUs (AMD EPYC, Intel Xeon).", "single points with a core hole in r²SCAN, then LAK, then HSE06, in VASP, 2 runs (175 atoms): 2,844 to 3,434 s each on 16 vCPUs (AMD EPYC, Intel Xeon).", "LAK ground state, with core levels and field gradients, in VASP (175 atoms): 672 s on 16 vCPUs (AMD EPYC).", "HSE06 ground state, with core levels and field gradients, in VASP (175 atoms): 2,374 s on 16 vCPUs (Intel Xeon)."]}